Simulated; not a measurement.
{"formula": "Ag2CdSnSe4", "space_group": "I-42m", "property": "surface energy and band edges", "of": {"face": "(1 0 3)", "terminations": ["Se, with Sn at 0.44 Å beneath it as cut", "Ag, with Se at 0.46 Å beneath it as cut"]}, "method": {"name": "r²SCAN+rVV10 on a slab, with HSE06 for the band edges that are marked so", "program": "dft", "known_error": "In our tests on ten faces, ionisation energies were on average 0.4 eV off in HSE06 and 0.8 in r²SCAN, and up to 1.1 and 1.7 too low (MgO), and seven faces' affinities 0.3 and 0.4 eV off on average, and up to 0.9 and 1.2; the surface energy is untested."}, "notes": ["The cut breaks 6.2 Ag–Se (2.62 Å), 1.5 Cd–Se (2.66 Å) and 1.5 Sn–Se (2.56 Å) bonds per nm², for the two new faces together.", "The slab's two sides differ, so its energy and stress are their means, and any pair of numbers is in the order of the terminations.", "The slab is bare and stoichiometric. A learned potential (PET-OMat) chose its cut and starting positions, from which r²SCAN+rVV10 relaxed it, with its middle held. A reconstruction may have been missed.", "The remaining notes are on the crystal's structure and ground state.", "The ground state's two gaps alone don't show whether spin–orbit coupling has inverted the bands.", "r²SCAN+rVV10 puts Cu's and Ag's filled d levels too high, so such a compound's gap is typically 0.6 to 1.1 eV too narrow, and can close."], "caution": "Some of these results are doubtful; see the notes after them.", "values": {"mean_surface_energy_J_per_m2": 0.47, "ionisation_energy_eV": [5.52, 5.45], "electron_affinity_eV": [5.38, 5.31], "ionisation_energy_hse06_eV": [5.86, 5.8], "electron_affinity_hse06_eV": [5.14, 5.08], "mean_tensile_surface_stress_averaged_over_directions_N_per_m": 0.4, "outer_atoms_move_out_from_slab_middle_A": [{"Se": -0.21}, {"Ag": -1.14}]}, "structure": {"cell": {"a": 5.971, "c": 12.358}, "sites": [["Ag", "4d", 0, 0.5, 0.25], ["Cd", "2a", 0, 0, 0], ["Sn", "2b", 0, 0, 0.5], ["Se", "8i", 0.2422, 0.2422, 0.376]], "relaxed_in": "r²SCAN+rVV10", "starting_structure": "a calculated one from the Open Quantum Materials Database", "slab": {"atoms": 48, "thickness_A": 20.3, "surface_cell": {"a": 5.97, "b": 11.28, "gamma": 105.3}}}, "ground_state": {"method": "r²SCAN+rVV10", "program": "dft", "energy_above_hull_meV_per_atom": 14, "magnetic_order": "none"}, "notes_on_the_results": {"notes": ["Relaxing moves Ag atoms by up to 1.3 Å, so the values are of a face that has rearranged, and may no longer end as it was cut.", "The values leave out spin–orbit coupling, which takes the crystal's gap from 0.14 to 0.08 eV, and can move both band edges. If it inverts the bands, the real face may have states that cross the gap.", "Another cut of this face, which the learned potential puts about as low or lower, wasn't calculated to the end or failed a check.", "The remaining notes are on the crystal's structure and ground state.", "Learned potentials relaxed some other structures of this formula and put them higher, and DFT didn't calculate them, so one may still be lower."]}, "run_times": {"this_property": ["The learned potential PET-OMat, first guess at the structure, which DFT may not use (8 atoms): 8 s on 4 vCPUs (AMD EPYC).", "The learned potential PET-OMat, screening and relaxations of candidate slabs, 3 runs (at most 128 atoms): from 58 s (1 face) to 3.1 min (13 faces) on 16 vCPUs, summing to 6.0 min.", "r²SCAN+rVV10 relaxation in a fixed cell, 6 runs (cell with vacuum): from 33 s (24 atoms, 16 k-points, 4 steps) to 2.8 min (64 atoms, 8 k-points, 7 steps) on 16 vCPUs (AMD EPYC), summing to 8.3 min.", "r²SCAN+rVV10 single point, 14 runs: from 11 s (8 atoms, 160 k-points) to 6.5 min (96 atoms, 25 k-points, cell with vacuum) on 16 vCPUs (AMD EPYC), summing to 20 min.", "r²SCAN+rVV10 single point, 3 runs: from 20 s to 26 s (both of those: 8 atoms, 150 k-points) on 4 vCPUs (AMD EPYC), summing to 69 s.", "r²SCAN+rVV10 single point with band energies, 3 runs (cell with vacuum): from 48 s (32 atoms, 25 k-points, bands at 28 k-points) to 3.7 min (64 atoms, 10 k-points, bands at 18 k-points) on 16 vCPUs (AMD EPYC), summing to 7.0 min.", "r²SCAN+rVV10 single point with band energies (8 atoms, 75 k-points, bands at 1 k-point): 24 s on 4 vCPUs (Intel Xeon).", "HSE06 single point with band energies, 2 runs (8 atoms, 75 k-points): 45 s (bands at 1 k-point) and 45 s (bands at 3 k-points) on 16 vCPUs (AMD EPYC).", "HSE06 single point, 3 runs: from 39 s (8 atoms, 75 k-points) to 18 min (32 atoms, 6 k-points, cell with vacuum) on 16 vCPUs (AMD EPYC), summing to 26 min.", "HSE06 single point (40 atoms, 3 k-points, cell with vacuum): 11 min on 32 vCPUs (AMD EPYC).", "Together these used 24 vCPU-hours.", "These runs were for 4 cuts of its faces together."]}}